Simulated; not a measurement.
{"material": "amorphous SiO₂/largely crystalline HfO₂ with an oxide layer of 75% Gd and 25% Lu", "family": "dipole layers between amorphous silica and largely crystalline hafnia", "design": {"dopant": "Gd", "codopant": "Lu", "share": 25}, "added_cations_1e14_per_cm2": {"Gd": 5.44, "Lu": 1.81}, "method": "Learned potentials made this structure. NEP89 quenched the two films, and PET-MAD relaxed them, and then, with every mass set to 25 u, melted the middle of the stack at 5000 K, held it at 3200 K for 4.5 ps, cooled it to 1400 K in 9 ps and then to 100 K, and relaxed it. r²SCAN in VASP at 420 eV (PAW, Γ point, dipole correction) then relaxed it for up to 12 steps, towards 0.12 eV/Å. Atoms tagged 0 stayed where the potentials put them, and those tagged 2 moved as one body. A threshold shift is the vacuum step of a blank, which is the same stack with a layer of HfO₂, less this stack's. The learned potential is poor for open 4f shells, so it melted Y in place of Gd, and only the DFT relaxation tells the two apart. There Gd is trivalent, with its 4f electrons held in the core, so their levels are left out of the gap. Our DFT code has no PAW file of Eu, Gd or Yb with 4f in the core, so VASP calculated these cells. The undoped ones are our DFT code's.", "check_against_measurements": "This method missed its check: for six elements, differences between mean shifts were 0.32 V off, where 0.25 was allowed and predicting no change gives 0.44. That supports a large change's direction, and not its size. The other quantities are unchecked. Measured with Gd alone, in other stacks: about −0.35 V from a cap of unknown dose, though +0.11 V without the gate's silicon overlayer (Caraveo-Frescas et al., Applied Physics Letters, 2012). No measured shift was compared for Lu.", "limits": "There is no silicon channel, gate metal or fixed charge, and the layer was put at the interface by hand. The potentials have no explicit long-range electrostatics. PET-MAD's energies favour large dipoles more than r²SCAN's do, so it probably exaggerates differences between layers. The slab's free faces can set its gap. The melt's height is fixed by an assumed volume for each oxide, which the added thickness mostly repeats.", "note": "This is one small glass. Its step scatters from glass to glass by 0.6 to 1.2 V, depending on the layer, so only the mean of many is a prediction. A state's shares are of its weight inside VASP's PAW spheres, and another division would give other shares.", "zero_of_the_shifts": "The blank only adds HfO₂ to HfO₂, which should shift nothing, yet its vacuum step lies 0.26 ± 0.05 V from that of the stack with no layer, for an unknown cause. So the zero of these shifts is unsure by about that much, and those from the blank were mostly more negative than the measured ones.", "threshold_shift_of_all_cells_V": {"mean": -0.464, "standard_error": 0.085, "cells": 128, "mean_from_the_stack_with_no_layer": -0.2}, "r2SCAN": {"vacuum_step_hafnia_less_silica_eV": -0.679, "slab_gap_eV": 4.118, "highest_filled_state_shares": {"Si": 0.0, "O": 0.89, "Hf": 0.01, "Gd": 0.08, "Lu": 0.01}, "lowest_empty_state_shares": {"Si": 0.0, "O": 0.14, "Hf": 0.86, "Gd": 0.0, "Lu": 0.0}, "threshold_shift_V": -0.282, "largest_force_left_eV_per_angstrom": 0.281, "dopants": {"Gd": {"effective_coordination_number": 4.85, "oxygen_bond_angstrom": 2.301, "share_of_its_oxygens_on_Si": 0.36, "share_of_its_oxygens_on_Hf": 0.59}, "Lu": {"effective_coordination_number": 5.2, "oxygen_bond_angstrom": 2.207, "share_of_its_oxygens_on_Si": 0.25, "share_of_its_oxygens_on_Hf": 0.58}}, "Si_O_Si_bridges": 44, "oxygens_on_one_Si": 8, "O_O_bonds": 0}, "structure_from_the_learned_potentials": {"cell_angstrom": [10.5, 10.5, 29.0], "elements": "Si O Si O O Si Si O Si O O O O Si O Si O O O O Si O Si O O Si Si Si O O O O Si O O Si O O O Si O O O Si O Si O O O O O O O Si Si O O O O O O O Si Si Si O Si O O Si O O Hf Hf Hf Hf Hf O O O Hf Hf O Hf Hf O O O O O O Hf O O O O O O Hf Hf O Hf O O O O O O Hf O O O Hf O Hf O Hf Hf O O O O O Hf O Hf O O O O O Hf Hf O Hf Hf O O O O O O O O O Gd Gd O Gd Gd Lu O Lu O Gd O O O O O O O Gd O", "tags": "11110010100100000000010111100001010100101010001010110011000111111111001122212222211122112112121211111212111212122212112122121212122112212111212211111111111111111111", "positions_angstrom": [[7.318, 4.831, 8.959], [4.626, 5.984, 11.447], [0.672, 1.798, 11.036], [7.804, 10.115, 12.784], [0.617, 8.298, 5.631], [5.634, 7.336, 8.311], [5.429, 4.566, 11.412], [6.863, 6.361, 8.761], [9.282, 5.666, 15.41], [8.092, 10.269, 7.707], [0.619, 5.64, 5.766], [5.024, 8.139, 9.551], [3.835, 1.949, 5.14], [0.667, 4.243, 6.596], [4.625, 6.351, 7.485], [8.202, 0.136, 6.112], [4.425, 3.103, 7.382], [7.179, 9.641, 5.3], [0.771, 4.534, 8.195], [8.822, 2.155, 8.341], [4.677, 1.736, 8.22], [6.231, 4.239, 10.025], [8.435, 2.931, 6.974], [2.155, 1.797, 11.76], [6.476, 4.682, 12.637], [4.42, 7.12, 12.595], [3.768, 1.953, 11.313], [1.352, 7.004, 6.226], [7.817, 1.752, 5.99], [5.42, 7.312, 5.139], [9.778, 3.491, 6.274], [0.402, 5.951, 10.245], [3.579, 0.453, 5.783], [0.324, 3.296, 10.541], [2.006, 3.444, 6.164], [3.611, 8.408, 10.25], [9.753, 10.49, 5.632], [1.272, 7.04, 7.86], [8.466, 4.569, 16.332], [5.799, 8.831, 5.705], [4.303, 3.443, 11.645], [2.869, 7.014, 5.678], [7.82, 2.077, 12.88], [7.788, 0.97, 8.755], [6.238, 1.427, 8.544], [0.658, 9.84, 6.128], [8.821, 4.706, 9.528], [2.009, 0.063, 5.574], [2.671, 7.121, 10.03], [0.725, 9.852, 7.737], [8.042, 0.74, 10.35], [4.433, 0.944, 12.39], [3.978, 0.544, 7.361], [3.627, 3.347, 5.986], [6.606, 5.729, 13.875], [0.751, 0.823, 9.761], [5.976, 8.555, 7.298], [4.214, 4.76, 5.387], [7.401, 4.099, 7.497], [8.204, 5.819, 14.154], [5.906, 7.195, 13.37], [3.956, 1.778, 9.702], [10.425, 4.547, 9.605], [1.161, 7.134, 9.475], [8.432, 0.857, 11.976], [3.972, 8.512, 11.838], [1.198, 9.877, 9.266], [5.643, 5.39, 15.112], [4.566, 9.791, 5.222], [4.319, 6.324, 5.882], [0.168, 4.781, 15.019], [2.788, 9.683, 9.662], [6.847, 4.415, 22.329], [9.434, 2.661, 23.428], [4.184, 9.664, 23.42], [2.598, 4.576, 18.617], [9.436, 9.661, 23.425], [8.287, 0.915, 23.853], [5.438, 6.162, 21.845], [2.716, 6.164, 22.04], [1.6, 4.414, 22.332], [5.332, 5.909, 19.688], [9.045, 2.663, 18.085], [10.42, 2.666, 19.667], [9.433, 6.16, 23.427], [5.478, 4.417, 23.804], [4.095, 1.013, 19.988], [8.516, 6.252, 18.451], [0.227, 7.916, 23.794], [1.048, 6.171, 18.272], [6.47, 9.896, 18.227], [1.6, 7.915, 22.324], [2.739, 4.582, 16.518], [8.286, 4.414, 23.856], [2.883, 7.705, 16.427], [0.227, 4.41, 23.802], [6.792, 7.751, 16.606], [3.673, 9.381, 18.665], [2.303, 7.937, 18.32], [1.309, 3.168, 15.95], [1.302, 0.945, 20.118], [6.849, 7.909, 22.326], [1.09, 9.721, 17.924], [2.713, 2.666, 22.044], [6.616, 0.998, 20.186], [2.797, 1.99, 15.371], [4.068, 4.359, 20.094], [0.189, 2.656, 21.846], [5.227, 2.677, 19.711], [7.968, 6.16, 22.034], [6.254, 7.847, 19.919], [5.434, 2.672, 21.844], [6.85, 0.914, 22.326], [2.713, 9.665, 22.032], [10.385, 9.687, 19.69], [5.476, 0.916, 23.793], [7.849, 0.955, 18.231], [5.268, 9.867, 19.777], [8.287, 7.907, 23.853], [6.492, 2.582, 18.04], [7.962, 2.666, 22.039], [3.037, 7.918, 23.851], [6.146, 2.31, 15.06], [4.184, 2.666, 23.43], [1.305, 8.023, 20.164], [1.598, 0.914, 22.326], [9.22, 8.052, 19.99], [3.037, 0.913, 23.851], [9.045, 9.585, 17.965], [0.186, 9.665, 21.84], [5.478, 7.915, 23.797], [7.662, 8.108, 18.266], [7.846, 4.328, 18.347], [3.036, 4.418, 23.861], [4.185, 6.165, 23.43], [10.188, 6.252, 19.76], [5.436, 9.66, 21.837], [5.91, 5.147, 17.933], [9.316, 4.387, 19.882], [6.675, 4.338, 20.206], [0.192, 6.16, 21.847], [3.602, 6.47, 18.842], [0.227, 0.909, 23.8], [7.96, 9.662, 22.044], [8.163, 0.739, 16.193], [4.938, 3.598, 16.297], [2.831, 0.21, 14.06], [3.357, 6.895, 13.772], [10.089, 10.063, 15.991], [1.498, 7.084, 14.979], [6.117, 0.614, 13.745], [10.082, 1.138, 12.027], [2.628, 0.907, 18.474], [9.878, 7.13, 15.764], [8.356, 2.569, 15.03], [1.334, 4.299, 20.185], [9.277, 0.889, 19.796], [1.228, 9.3, 14.66], [0.004, 1.714, 15.401], [4.662, 9.801, 14.727], [3.817, 2.795, 18.16], [1.221, 2.808, 17.977], [4.949, 7.744, 15.571], [0.48, 8.558, 9.902]]}, "structure_after_r2SCAN": {"cell_angstrom": [10.5, 10.5, 29.0], "elements": "Si O Si O O Si Si O Si O O O O Si O Si O O O O Si O Si O O Si Si Si O O O O Si O O Si O O O Si O O O Si O Si O O O O O O O Si Si O O O O O O O Si Si Si O Si O O Si O O Hf Hf Hf Hf Hf O O O Hf Hf O Hf Hf O O O O O O Hf O O O O O O Hf Hf O Hf O O O O O O Hf O O O Hf O Hf O Hf Hf O O O O O Hf O Hf O O O O O Hf Hf O Hf Hf O O O O O O O O O Gd Gd O Gd Gd Lu O Lu O Gd O O O O O O O Gd O", "tags": "11110010100100000000010111100001010100101010001010110011000111111111001122212222211122112112121211111212111212122212112122121212122112212111212211111111111111111111", "positions_angstrom": [[7.327, 4.83, 8.946], [4.673, 6.015, 11.266], [0.754, 1.845, 11.008], [8.063, 10.12, 12.873], [0.617, 8.298, 5.631], [5.634, 7.336, 8.311], [5.433, 4.574, 11.294], [6.863, 6.361, 8.761], [9.268, 5.8, 15.15], [8.092, 10.269, 7.707], [0.619, 5.64, 5.766], [5.021, 8.173, 9.517], [3.835, 1.949, 5.14], [0.667, 4.243, 6.596], [4.625, 6.351, 7.485], [8.202, 0.136, 6.112], [4.425, 3.103, 7.382], [7.179, 9.641, 5.3], [0.771, 4.534, 8.195], [8.822, 2.155, 8.341], [4.677, 1.736, 8.22], [6.203, 4.175, 9.917], [8.435, 2.931, 6.974], [2.234, 1.776, 11.743], [6.543, 4.722, 12.444], [4.487, 7.143, 12.429], [3.851, 1.96, 11.302], [1.352, 7.004, 6.226], [7.817, 1.752, 5.99], [5.42, 7.312, 5.139], [9.778, 3.491, 6.274], [0.376, 6.004, 10.226], [3.579, 0.453, 5.783], [0.402, 3.359, 10.566], [2.006, 3.444, 6.164], [3.608, 8.461, 10.2], [9.753, 10.49, 5.632], [1.272, 7.04, 7.86], [8.377, 4.776, 16.07], [5.799, 8.831, 5.705], [4.291, 3.488, 11.611], [2.869, 7.014, 5.678], [7.821, 2.089, 12.696], [7.788, 0.97, 8.755], [6.238, 1.427, 8.544], [0.658, 9.84, 6.128], [8.827, 4.687, 9.531], [2.009, 0.063, 5.574], [2.655, 7.176, 10.018], [0.725, 9.852, 7.737], [8.082, 0.661, 10.323], [4.59, 0.964, 12.324], [3.978, 0.544, 7.361], [3.627, 3.347, 5.986], [6.683, 5.824, 13.628], [0.817, 0.908, 9.7], [5.976, 8.555, 7.298], [4.214, 4.76, 5.387], [7.401, 4.099, 7.497], [8.278, 5.94, 13.837], [5.99, 7.277, 13.124], [3.965, 1.79, 9.689], [10.437, 4.576, 9.611], [1.145, 7.186, 9.467], [8.518, 0.846, 11.926], [3.996, 8.572, 11.773], [1.208, 9.932, 9.25], [5.728, 5.479, 14.864], [4.566, 9.791, 5.222], [4.319, 6.324, 5.882], [0.09, 4.812, 14.786], [2.8, 9.73, 9.604], [6.753, 4.53, 21.955], [9.34, 2.777, 23.054], [4.09, 9.78, 23.047], [2.513, 4.72, 18.288], [9.342, 9.777, 23.051], [8.194, 1.031, 23.479], [5.344, 6.278, 21.471], [2.622, 6.279, 21.666], [1.506, 4.53, 21.958], [5.233, 6.035, 19.354], [8.944, 2.771, 17.682], [10.318, 2.769, 19.306], [9.34, 6.276, 23.053], [5.384, 4.533, 23.43], [4.027, 1.121, 19.614], [8.431, 6.362, 18.194], [0.134, 8.032, 23.42], [0.977, 6.306, 17.919], [6.416, 9.989, 17.877], [1.507, 8.031, 21.95], [2.602, 4.703, 16.168], [8.192, 4.53, 23.482], [2.893, 7.773, 16.17], [0.133, 4.526, 23.428], [6.991, 7.88, 16.252], [3.614, 9.5, 18.328], [2.233, 8.086, 18.002], [1.25, 3.187, 15.676], [1.213, 1.059, 19.762], [6.756, 8.025, 21.952], [1.05, 9.828, 17.583], [2.619, 2.782, 21.67], [6.537, 1.115, 19.812], [2.769, 2.001, 15.224], [3.985, 4.483, 19.738], [0.095, 2.772, 21.472], [5.128, 2.794, 19.363], [7.874, 6.276, 21.66], [6.178, 7.971, 19.581], [5.341, 2.788, 21.471], [6.757, 1.03, 21.952], [2.619, 9.781, 21.659], [10.334, 9.827, 19.316], [5.383, 1.032, 23.419], [7.766, 1.062, 17.862], [5.203, 9.994, 19.421], [8.193, 8.023, 23.479], [6.399, 2.714, 17.699], [7.869, 2.782, 21.665], [2.943, 8.034, 23.477], [6.091, 2.413, 14.763], [4.09, 2.782, 23.056], [1.238, 8.147, 19.822], [1.504, 1.03, 21.952], [9.185, 8.19, 19.611], [2.943, 1.028, 23.478], [8.998, 9.749, 17.602], [0.092, 9.781, 21.466], [5.384, 8.03, 23.423], [7.655, 8.245, 18.002], [7.755, 4.455, 18.032], [2.943, 4.533, 23.487], [4.092, 6.281, 23.056], [10.124, 6.348, 19.406], [5.342, 9.776, 21.464], [5.826, 5.326, 17.597], [9.237, 4.471, 19.52], [6.576, 4.457, 19.85], [0.099, 6.275, 21.473], [3.503, 6.603, 18.565], [0.133, 1.025, 23.426], [7.866, 9.777, 21.67], [7.964, 0.806, 15.783], [4.855, 3.672, 15.969], [2.888, 0.177, 13.898], [3.449, 6.834, 13.59], [9.892, 9.979, 15.46], [1.546, 7.002, 14.738], [6.27, 0.573, 13.788], [10.153, 1.173, 11.962], [2.552, 1.026, 18.145], [9.876, 7.261, 15.47], [8.344, 2.761, 14.806], [1.234, 4.442, 19.82], [9.194, 1.014, 19.422], [1.231, 9.266, 14.321], [-0.072, 1.754, 15.137], [4.738, 9.799, 14.599], [3.707, 2.929, 17.849], [1.135, 2.896, 17.663], [5.018, 7.727, 15.421], [0.485, 8.621, 9.904]]}, "run_times": ["melt and quench of 2 cells with the learned potential PET-MAD, 64 runs (164 atoms): 1,991 to 5,593 s each on 4 vCPUs (AMD EPYC, Intel Xeon).", "r²SCAN relaxation in VASP, 128 runs (164 atoms): 2,190 to 6,919 s each on 16 vCPUs (AMD EPYC, Intel Xeon).", "a step, with no result as it stopped with an error, 8 runs: 3,705 to 4,633 s each on 16 vCPUs (AMD EPYC, Intel Xeon)."]}